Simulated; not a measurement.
{"formula": "Cu15Ta3Nb2S20", "space_group": "P-42m", "property": "electric field gradients and quadrupole couplings", "method": {"name": "r²SCAN", "program": "dft", "known_error": "In our tests on 74 crystals, 83 quadrupole couplings of various elements lay typically 10% from the measured ones, and within 25% four times in five, though small ones can be far off."}, "notes": ["The gradients are for atoms at rest. Vzz is the tensor's principal value of largest size. A coupling is the size of eQVzz/h, for the isotope's tabulated quadrupole moment Q (Stone, IAEA, INDC(NDS)-0833, 2021). A site's number counts its element's sites in the structure's order.", "Spin–orbit coupling is left out, which can move the gradients at and beside Ta. In our tests it moved some heavy elements' by next to nothing, and Bi's in Bi₂Se₃ by over half.", "The remaining notes are on the crystal's structure and ground state.", "r²SCAN puts Cu's and Ag's filled d levels too high, so such a compound's gap is typically 0.6 to 1.1 eV too narrow, and can close."], "values": {"sites": {"Cu1": {"Vzz_1e21_V_per_m2": -1.33, "asymmetry": 0.0, "Vzz_axis": "along c", "isotope": "63Cu", "quadrupole_coupling_size_MHz": 7.06, "highest_NQR_line_MHz": 3.53}, "Cu2": {"Vzz_1e21_V_per_m2": -1.37, "asymmetry": 0.0, "Vzz_axis": "at right angles to c", "isotope": "63Cu", "quadrupole_coupling_size_MHz": 7.3, "highest_NQR_line_MHz": 3.65}, "Cu3": {"Vzz_1e21_V_per_m2": -1.35, "asymmetry": 0.37, "Vzz_axis": "along c", "isotope": "63Cu", "quadrupole_coupling_size_MHz": 7.17, "highest_NQR_line_MHz": 3.67}, "Cu4": {"Vzz_1e21_V_per_m2": -1.37, "asymmetry": 0.0, "Vzz_axis": "along c", "isotope": "63Cu", "quadrupole_coupling_size_MHz": 7.31, "highest_NQR_line_MHz": 3.65}, "Cu5": {"Vzz_1e21_V_per_m2": -1.33, "asymmetry": 0.0, "Vzz_axis": "at right angles to c", "isotope": "63Cu", "quadrupole_coupling_size_MHz": 7.07, "highest_NQR_line_MHz": 3.53}, "Cu6": {"Vzz_1e21_V_per_m2": -1.37, "asymmetry": 0.0, "Vzz_axis": "at right angles to c", "isotope": "63Cu", "quadrupole_coupling_size_MHz": 7.31, "highest_NQR_line_MHz": 3.65}, "Ta1": {"Vzz_1e21_V_per_m2": 0.057, "asymmetry": 0.0, "isotope": "181Ta", "quadrupole_coupling_size_MHz": 4.35, "highest_NQR_line_MHz": 0.931}, "Ta2": {"Vzz_1e21_V_per_m2": 0.157, "asymmetry": 0.54, "isotope": "181Ta", "quadrupole_coupling_size_MHz": 12.0, "highest_NQR_line_MHz": 2.5}, "Nb": {"Vzz_1e21_V_per_m2": -0.076, "asymmetry": 0.32, "isotope": "93Nb", "quadrupole_coupling_size_MHz": 0.591, "highest_NQR_line_MHz": 0.098}, "S1": {"Vzz_1e21_V_per_m2": -4.21, "asymmetry": 0.0, "isotope": "33S", "quadrupole_coupling_size_MHz": 7.07, "highest_NQR_line_MHz": 3.54}, "S2": {"Vzz_1e21_V_per_m2": -4.4, "asymmetry": 0.0, "isotope": "33S", "quadrupole_coupling_size_MHz": 7.39, "highest_NQR_line_MHz": 3.69}, "S3": {"Vzz_1e21_V_per_m2": -4.39, "asymmetry": 0.0, "isotope": "33S", "quadrupole_coupling_size_MHz": 7.36, "highest_NQR_line_MHz": 3.68}, "S4": {"Vzz_1e21_V_per_m2": -4.38, "asymmetry": 0.0, "isotope": "33S", "quadrupole_coupling_size_MHz": 7.35, "highest_NQR_line_MHz": 3.67}, "S5": {"Vzz_1e21_V_per_m2": -4.19, "asymmetry": 0.0, "isotope": "33S", "quadrupole_coupling_size_MHz": 7.03, "highest_NQR_line_MHz": 3.52}}}, "structure": {"cell": {"a": 5.49, "c": 27.449}, "sites": [["Cu", "1a", 0, 0, 0], ["Cu", "2f", 0.5, 0, 0.5], ["Cu", "2g", 0, 0, 0.1996], ["Cu", "2g", 0, 0, 0.3999], ["Cu", "4m", 0, 0.5, 0.0999], ["Cu", "4m", 0, 0.5, 0.2999], ["Ta", "1c", 0, 0, 0.5], ["Ta", "2g", 0, 0, 0.2998], ["Nb", "2g", 0, 0, 0.0999], ["S", "4n", 0.2431, 0.2431, 0.0513], ["S", "4n", 0.2425, 0.2425, 0.2513], ["S", "4n", 0.2425, 0.2425, 0.4515], ["S", "4n", 0.2425, 0.2425, 0.6516], ["S", "4n", 0.243, 0.243, 0.8515]], "relaxed_in": "r²SCAN", "starting_structure": "a guess, made by putting other elements into another crystal's structure, and relaxing or resizing it with learned potentials"}, "ground_state": {"method": "r²SCAN", "program": "dft", "energy_above_hull_meV_per_atom": 0, "magnetic_order": "none"}, "notes_on_the_results": {"notes": ["By Löwdin's projections, Cu2's d orbitals hold 9.74 electrons, and dxy + dx²−y² − (dxz + dyz)/2 − dz² is +0.04, with z along the axis of Vzz; Cu4's d orbitals hold 9.74 electrons, and dxy + dx²−y² − (dxz + dyz)/2 − dz² is +0.04, with z along the axis of Vzz; Cu6's d orbitals hold 9.74 electrons, and dxy + dx²−y² − (dxz + dyz)/2 − dz² is +0.04, with z along the axis of Vzz. These counts move charge from anions to cations, so they compare only between sites with like neighbours, and to about 0.03 electron. A positive imbalance makes Vzz more positive, but uneven p orbitals, which aren't counted, often outweigh it."]}, "run_times": {"this_property": ["r²SCAN single point with electric field gradients (40 atoms, 50 k-points): 76 s on 16 vCPUs (Intel Xeon).", "r²SCAN single point (40 atoms, 50 k-points): 53 s on 16 vCPUs (AMD EPYC).", "Together these used 34 vCPU-minutes."]}}